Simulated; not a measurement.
{"formula": "AgInTeSe", "space_group": "Cc", "property": "Seebeck coefficient against doping and temperature", "of": {"carriers": "electrons"}, "method": {"name": "Boltzmann equation at a constant relaxation time, on HSE06's bands with spin–orbit coupling, as our own script fitted them to its levels and r²SCAN's", "program": "The DFT code and BoltzTraP2 26.3.1", "known_error": "In our tests on 16 doped crystals with gaps under 1 eV in r²SCAN, it missed 66 measured coefficients by 20 μV/K in the median, and nine in ten by under 70."}, "notes": ["BoltzTraP2 interpolated the bands from 281 k-points that symmetry leaves distinct, and misses further points near the edges by about 1 meV.", "Each mass is that of one parabolic band with as many electrons and the same conductivity or Seebeck coefficient. Those are of the electrons alone, and count the undoped crystal's own among them.", "The values without an axis are for grains of all orientations side by side. In so low a symmetry the axes are the conductivity's principal ones, which are found anew at each doping and temperature.", "While one sign of carrier conducts, the coefficient depends on how the relaxation time changes with energy, and not on its length. The second set of values has scattering in proportion to the density of states, which in doped crystals missed measurements by more, nearly always falling short, and sometimes had the wrong sign.", "The highest power factor is sought among the dopings of 10¹⁷ to 10²¹ per cm³ that give the coefficient the carriers' own sign, and leave the Fermi level within 0.5 eV of the gap.", "Doping only moves the Fermi level in the static crystal's bands, which is crude at 10²¹ per cm³. Phonon drag and polarons are left out, and whether the crystal can be so doped or so heated isn't calculated.", "The remaining notes are on the crystal's structure and ground state.", "r²SCAN+rVV10 puts Cu's and Ag's filled d levels too high, so such a compound's gap is typically 0.6 to 1.1 eV too narrow, and can close.", "With spin–orbit coupling a gap in r²SCAN+rVV10 is usually too narrow, so it needn't be nearer the real one than the gap without."], "caution": "Some of these results are doubtful; see the notes after them.", "structure": {"cell": {"a": 8.888, "b": 8.899, "c": 7.527, "beta": 125.23}, "sites": [["Ag", "4a", 0, 0.1396, 0], ["In", "4a", 0.0198, 0.383, 0.4984], ["Te", "4a", 0.135, 0.1214, 0.7482], ["Se", "4a", 0.1362, 0.3796, 0.2495]], "relaxed_in": "r²SCAN+rVV10", "starting_structure": "a calculated one from the Open Quantum Materials Database"}, "values": {"net_doping_per_cm3": [1e+18, 1e+19, 1e+20, 1e+21], "seebeck_coefficient_microvolt_per_K": {"300 K": [-192, -63, null, null], "600 K": [-283, -120, null, null], "900 K": [-340, -166, null, null]}, "seebeck_coefficient_with_scattering_by_density_of_states_microvolt_per_K": {"300 K": [-142, -27, null, null], "600 K": [-221, -63, null, null], "900 K": [-272, -98, null, null]}, "seebeck_coefficient_by_axis_microvolt_per_K": {"best conducting": {"300 K": [-191, -63, null, null], "600 K": [-282, -119, null, null], "900 K": [-338, -166, null, null]}, "second": {"300 K": [-192, -64, null, null], "600 K": [-284, -120, null, null], "900 K": [-341, -167, null, null]}, "third": {"300 K": [-192, -63, null, null], "600 K": [-283, -120, null, null], "900 K": [-340, -166, null, null]}}, "conductivity_over_relaxation_time_1e18_per_ohm_m_s": {"300 K": [0.28, 2.3, null, null], "600 K": [0.25, 2.2, null, null], "900 K": [0.22, 2.0, null, null]}, "conductivity_over_relaxation_time_by_axis_1e18_per_ohm_m_s": {"best conducting": {"300 K": [0.3, 2.4, null, null], "600 K": [0.27, 2.3, null, null], "900 K": [0.24, 2.1, null, null]}, "second": {"300 K": [0.27, 2.2, null, null], "600 K": [0.24, 2.1, null, null], "900 K": [0.22, 1.9, null, null]}, "third": {"300 K": [0.27, 2.2, null, null], "600 K": [0.24, 2.1, null, null], "900 K": [0.21, 1.9, null, null]}}, "undoped_seebeck_coefficient_microvolt_per_K": {"600 K": -498, "900 K": -340}, "undoped_seebeck_coefficient_with_scattering_by_density_of_states_microvolt_per_K": {"600 K": -688, "900 K": -455}, "undoped_seebeck_coefficient_by_axis_microvolt_per_K": {"best conducting": {"600 K": -434, "900 K": -303}, "second": {"600 K": -518, "900 K": -351}, "third": {"600 K": -555, "900 K": -374}}, "undoped_conductivity_over_relaxation_time_1e18_per_ohm_m_s": {"600 K": 0.001, "900 K": 0.027}, "undoped_conductivity_over_relaxation_time_by_axis_1e18_per_ohm_m_s": {"best conducting": {"600 K": 0.0011, "900 K": 0.03}, "second": {"600 K": 0.00096, "900 K": 0.026}, "third": {"600 K": 0.00092, "900 K": 0.025}}, "undoped_carriers_of_each_sign_per_cm3": {"600 K": 3400000000000000.0, "900 K": 1e+17}, "fermi_level_above_the_conduction_band_bottom_eV": {"300 K": [0.02, 0.16, null, null], "600 K": [-0.03, 0.14, null, null], "900 K": [-0.11, 0.11, null, null]}, "conductivity_mass_in_electron_masses": {"300 K": [0.1, 0.12, null, null], "600 K": [0.11, 0.13, null, null], "900 K": [0.13, 0.14, null, null]}, "seebeck_mass_in_electron_masses": {"300 K": [0.089, 0.1, null, null], "600 K": [0.096, 0.1, null, null], "900 K": [0.1, 0.11, null, null]}, "highest_power_factor_over_relaxation_time_1e10_W_per_m_K2_s": {"300 K": 1.1, "600 K": 3.1, "900 K": 5.6}, "doping_at_that_power_factor_per_cm3": {"300 K": 2e+18, "600 K": 8e+18, "900 K": 2e+19}, "seebeck_coefficient_at_that_power_factor_microvolt_per_K": {"300 K": -138, "600 K": -131, "900 K": -133}, "gap_of_these_bands_eV": 0.81}, "ground_state": {"method": "r²SCAN+rVV10", "program": "dft", "energy_above_hull_meV_per_atom": 7, "magnetic_order": "none"}, "notes_on_the_results": {"notes": ["The bands are r²SCAN's, corrected by a fit to HSE06's own levels at 38 k-points. Near the edges the fit misses a point that is left out of it by about 3 meV, on average.", "The bands have a gap of 0.81 eV, against a gap of 0.38 eV in r²SCAN with spin–orbit coupling. HSE06 was made self-consistent on a thin k-mesh, which can widen a narrow gap by about 0.05 eV.", "Within 0.3 eV of their bottom, the conduction bands have minima at Γ (one valley).", "The undoped values hang on the gap, and the coefficient above all on the assumption that electrons and holes have the same relaxation time. At 600 K they hold only for a perfect crystal, since a real one's defects can outnumber so few carriers. At 300 K the gap is too wide for the sums to give them.", "A null Seebeck coefficient at one doping is where the Fermi level would lie over 0.5 eV beyond the gap, which wasn't calculated."]}, "run_times": {"this_property": ["r²SCAN single point, 2 runs (8 atoms): 12 s (36 k-points) and 30 s (180 k-points) on 4 vCPUs (AMD EPYC).", "r²SCAN single point with band energies (8 atoms, 100 k-points, bands at 146 k-points): 18 s on 16 vCPUs (AMD EPYC).", "r²SCAN single point with band energies (8 atoms, 100 k-points, bands at 5 k-points): 19 s on 4 vCPUs (AMD EPYC).", "r²SCAN+SOC single point with band energies, 7 runs (8 atoms, 75 k-points): from 17 s (bands at 8 k-points) to 51 s (bands at 121 k-points) on 16 vCPUs (AMD EPYC), summing to 3.7 min.", "Gaussian-process model of a hybrid's correction to the bands, 3 runs: 2 s each on 4 vCPUs (AMD EPYC), summing to 6 s.", "HSE06+SOC single point with band energies, 2 runs (8 atoms, 16 k-points, light settings): 2.4 min (bands at 12 k-points) and 3.1 min (bands at 18 k-points) on 16 vCPUs (AMD EPYC).", "BoltzTraP2, band interpolation and Boltzmann transport (8 atoms, 12 bands, 281 irreducible k-points): 26 s on 4 vCPUs (AMD EPYC).", "BoltzTraP2, band interpolation and search for valleys (8 atoms, 12 bands, 281 irreducible k-points): 19 s on 4 vCPUs (AMD EPYC).", "Together these used 2.7 vCPU-hours."]}}